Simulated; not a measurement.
{"formula": "CaAg6Ga6", "space_group": "Immm", "property": "relaxed structure and formation energy", "method": {"name": "r²SCAN", "program": "dft", "known_error": "On alloys and other crystals with few anions or none in our tests, it missed measured formation enthalpies by 0.05 eV per atom and volumes by 1.5% on average. Its competing phases and elements may have used any of our builds. Put on one zero, their energies agreed within 0.13 meV per atom in nine of ten, but about one magnetic run in fifty ended in another state."}, "notes": ["A learned potential took the relaxation's first steps, and DFT finished it. No distortion of lower symmetry was looked for, except any that an order of spins or orbitals brings, so the crystal may be unstable against one.", "The hull is built from a list of measured and predicted phases of these elements, in the same method. Most of those were relaxed by a learned potential and then loosely by DFT, which in a few left the potential's cell as it was.", "In our tests the cohesive energies of 22 transition metals missed by 0.4 eV per atom on average, and a compound carries its elements' errors in proportion.", "The states at the Fermi level are averaged over about 0.1 eV.", "A label such as Ag1 counts that element's sites, in the structure's order.", "The formation energy is relative to fcc Ca, fcc Ag and α-Ga.", "Our list of phases has no other structure of this formula, so none was compared."], "values": {"formation_energy_eV_per_atom": -0.091, "energy_above_hull_meV_per_atom": 80, "cohesive_energy_eV_per_atom": 2.89, "band_gap_eV": 0.0, "states_at_fermi_level_per_eV_per_atom": 0.3, "unenhanced_sommerfeld_coefficient_mJ_per_K2_per_mol_of_atoms": 0.7, "density_g_per_cm3": 7.93, "volume_Å3_per_atom": 17.82, "magnetic_order": "none", "dimensions_of_bonding": 3, "is_polar": false, "nearest_neighbours_Å": {"Ga–Ga": 2.63, "Ag–Ga": 2.69, "Ag–Ag": 2.83, "Ca–Ag": 3.23}, "neighbours": {"Ca": "8 Ag (2 at 3.23, 2 at 3.32 and 4 at 3.33 Å) and 12 Ga (4 at 3.29 and 8 at 3.57 Å)", "Ag1": "7 Ag (1 at 2.83, 2 at 3.05 and 4 at 3.31 Å), 6 Ga (4 at 2.86 and 2 at 2.91 Å) and 1 Ca at 3.23 Å", "Ag2": "7 Ag (1 at 2.83, 2 at 2.93 and 4 at 3.31 Å), 6 Ga (4 at 2.83 and 2 at 3.02 Å) and 1 Ca at 3.32 Å", "Ag3": "6 Ga (4 at 2.69 and 2 at 2.84 Å), 4 Ag (2 at 2.93 and 2 at 3.05 Å) and 2 Ca at 3.33 Å [distorted icosahedron]", "Ga1": "4 Ga at 2.73 Å, 6 Ag (2 at 2.84, 2 at 2.91 and 2 at 3.02 Å) and 2 Ca at 3.29 Å [distorted icosahedron]", "Ga2": "4 Ga (2 at 2.63 and 2 at 2.73 Å), 6 Ag (2 at 2.69, 2 at 2.83 and 2 at 2.86 Å) and 2 Ca at 3.57 Å [icosahedron]"}, "lowest_mixture_of_other_formulas": [{"formula": "Ag3Ga", "space_group": "R3", "share_of_atoms": 0.615, "formation_energy_eV_per_atom": -0.014, "structure_is_by_analogy": true}, {"formula": "CaGa4", "space_group": "I4/mmm", "share_of_atoms": 0.385, "formation_energy_eV_per_atom": -0.422, "structure_is_from": "the Materials Project"}], "energy_above_that_mixture_meV_per_atom": 80}, "structure": {"cell": {"a": 5.262, "b": 9.284, "c": 9.482}, "sites": [["Ca", "2a", 0, 0, 0], ["Ag", "4g", 0, 0.3476, 0], ["Ag", "4i", 0, 0, 0.3506], ["Ag", "4j", 0.5, 0, 0.2155], ["Ga", "4h", 0, 0.2875, 0.5], ["Ga", "8k", 0.25, 0.25, 0.25]], "relaxed_in": "r²SCAN", "before_relaxation": {"source": "a calculated one from the Alexandria database", "space_group": "Immm", "cell": {"a": 5.47, "b": 9.313, "c": 9.464}, "sites": [["Ca", "2a", 0, 0, 0], ["Ag", "4g", 0, 0.3452, 0], ["Ag", "4i", 0, 0, 0.348], ["Ag", "4j", 0.5, 0, 0.2148], ["Ga", "4h", 0, 0.2858, 0.5], ["Ga", "8k", 0.25, 0.25, 0.25]]}}, "notes_on_the_results": {"notes": ["No lower state came from starting with parallel spins."]}, "run_times": {"relaxation_and_ground_state": ["The learned potential PET-MAD, first guess at the structure, which DFT may not use (13 atoms): 13 s on 4 vCPUs (AMD EPYC).", "r²SCAN single point, 4 runs (13 atoms): from 19 s (45 k-points, spin-polarised) to 38 s (144 k-points, spin-polarised, light settings) on 4 vCPUs (Intel Xeon), summing to 1.8 min.", "r²SCAN single point (13 atoms, 384 k-points): 13 s on 16 vCPUs (Intel Xeon).", "r²SCAN relaxation, 2 runs (13 atoms): 14 s (160 k-points, 4 steps) and 31 s (384 k-points, 6 steps) on 16 vCPUs (Intel Xeon).", "r²SCAN single point with band energies (13 atoms, 180 k-points, bands at 204 k-points): 13 s on 16 vCPUs (AMD EPYC).", "Together these used 27 vCPU-minutes."]}}